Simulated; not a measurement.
{"subject": "A step of wet etching: the Si–H bond of Si(OSiH₃)(SiH₃)(OH)–H, attacked in water by peracetic acid, as an oxidant, with 3 further water molecules", "context": "The cluster is a free molecule that stands for one site of silicon with oxygen, with no lattice to hold it. The etchant is met in mixtures of HF, H₂O₂ and acetic acid. Clusters and etchants are crossed systematically, so this needn't be a workable etch, and one step's rate isn't a film's etch rate.", "cluster_smiles": "O[Si:1]([SiH3])(O[SiH3])[H:2]", "etchant_smiles": "[OH:3][O:4]C(C)=O", "numbered_atoms": "1 is the centre, 2 leaves it, and 3 or an atom like it attacks, and parts from 4. Protons on N, O, S and halogens are free to move, so the names are of the starting forms.", "total_charge": 0, "method": {"search": "A learned potential (OrbMol-v2), with a correction for the solvent that we fitted to DFT, searched at random for the complexes, intermediates and saddles, with protons passing directly or by way of the other molecules. It kept only paths on which the named etchant breaks the named bond, though a water may bind the centre too, and which leave the cluster's other bonds whole. So an attack by another of the molecules, on another bond or on a capping group may be faster. Most of that search ran on a quicker network that we taught to copy the potential, which then refined the lowest. All structures are closed shells, so no path by way of radicals, or of the solid's own electrons and holes, was searched.", "structures_and_vibrations": "B3LYP-D4 in PySCF, in a C-PCM continuum of water with SMD's radii (but at least 2 Å for metals), then converged the lowest candidates, followed each saddle downhill to both its ends by relaxations in short steps, and gave the vibrations, by differences of its forces. Its basis is def2-SVP on H to F, and def2-TZVP on heavier atoms without the main groups' f functions, with diffuse functions on N, chalcogens and halogens. Every structure, vibration and energy here is from DFT or beyond. ", "energies": "Final energies are single points by PySCF, in the def2-TZVPD basis with density fitting, in SMD's continuum of water at 25 °C, with SMD18's radii for Br and I and at least 2 Å for each metal. Elements past Kr have def2's scalar-relativistic core potentials, and there is no other relativity, no spin–orbit coupling and no counterpoise correction. The second continuum is C-PCM, with 1.2 times the van der Waals radii (1.32 Å for H, and at least 2.4 Å for metals) and no surface tensions. The values in a vacuum are on the same structures. There most ions with two or more negative charges don't bind their last electrons, which only the basis holds in. CCSD(T) is a composite estimate of its basis limit in a vacuum, with ωB97M-V's solvation energy added: Hartree–Fock in quadruple zeta, MP2's correlation extrapolated from triple and quadruple zeta (both by PySCF), and Psi4's DLPNO-CCSD(T) less its local MP2 in triple zeta, with its normal cut-offs, but for a tight one on pairs and looser ones on triples. The bases are jun-cc-pV(n+d)Z for H, B to F and Al to Cl, cc-pwCVnZ for the d block, and aug-cc-pwCVnZ less its highest diffuse shell for the heavier p block, with core potentials from Cu on. The d block's outer cores and the heavier p block's d shells are correlated, and other cores are frozen. On 14 small reactions of ours, the local approximation was 0.014 eV (0.6% of their mean size) from canonical CCSD(T) on average, and at most 0.04 eV (3%), and bound every complex a little too weakly.", "charges_and_bond_orders": "Charges, Wiberg's bond orders (both in intrinsic atomic orbitals) and frontier levels are ωB97M-V's in SMD. Atoms are numbered by their lines in that point's own structure, and angles are in degrees.", "free_energies": "A free energy adds to each method's energy the zero-point and thermal terms of a rigid rotor and harmonic oscillator, with Grimme's free-rotor entropy for soft modes, at 1 mol/L. Each state is the lowest arrangement that was found for it, with no symmetry number or entropy of conformers, so values are for one bond. Changes of conformer and of hydrogen bonds, the moves of protons away from an intermediate's centre or within the reactants' and products' complexes, and a metal's uptake of water are all taken to be fast.", "barriers_and_rates": "The barrier is the largest rise in free energy along the path, from the separate reactants, their complex, or any intermediate that is reached before that rise's top. B3LYP-D4, with estimated thermal terms, judges which minima off the path are so reached. But where such a minimum seemed deep enough to raise the barrier, and its way in lay within about 30 kJ/mol of that top, ωB97M-V at 25 °C settles it for all methods. Every method's barrier is along the path that is lowest by ωB97M-V, which needn't be its own lowest. Rates are Eyring's, with no tunnelling or recrossing. The continuum is that of pure water at 25 °C at every temperature, which is a rough stand-in for a hot or concentrated bath, and its own entropy is counted in the energy. Bringing molecules together costs a gas's entropy here, so a barrier from the separate reactants probably grows too fast with temperature, by roughly 15 kJ/mol in 100 K, and these rates give no reliable activation energy."}, "known_errors": "These calculations missed their check against measurements, in every method. On 31 measured rates of molecules in water, ωB97M-V's barriers are 13 kJ/mol (17%) off on average, which is over a hundredfold in rate. It orders 49 of 53 clearly different pairs of molecules' rates rightly, but its differences are about as far off as the measured ones are large. Against 19 etch rates of Si, Ge and their compounds, each taken as one site's barrier, it's 27 kJ/mol (30%) off, and orders only 16 of 21 clear pairs rightly, so it doesn't predict selectivities. Its 22 activation energies are 30 kJ/mol (51%) too low on average. No molecule tested an oxidation, fluoride's attack on Si, or any bond of Si or Ge but Si–O, and nothing tested HfO₂, ZrO₂, a low-k film or any III–V compound but AlN. For Si–Si and Si–H bonds, ωB97M-V's barriers are 4 kJ/mol (5%) off on average against five etch rates of silicon, in baths with no oxidant. In our oxidations by peroxides, ωB97M-V is on average 14 kJ/mol (about 12% of the barrier) above CCSD(T) at 100 highest saddles whose O–O is over 1.7 Å, by up to 49, but on average level with it at 292 shorter ones. So a barrier with a long O–O is probably too high, and its choice between two mechanisms with unlike O–O lengths is unreliable. The products' complex is the lowest oxidised form that was found, which may lie further steps beyond the last saddle. In our own tests, three new searches in place of the one, with an earlier and less thorough way of following them up, moved 102 barriers by 4 kJ/mol (6%) on average, 13 of them by over 10, and by at most 26. Converging and vibrating the structures again in a triple-zeta basis on every atom moved 21 smaller cases' barriers by 1.2 kJ/mol (1.4%) on average, and by at most 4. The forces leave out the grid's response. Adding it, on a finer grid, moved 34 structures' free energies by 0.3 kJ/mol on average (0.4% of a typical barrier), and by at most 3.", "separate_reactants": {"about": "The zero of every level is the cluster alone at 1 mol/L, and the etchant together with its waters at 1 mol/L, each in the continuum.", "cluster": {"centre": "Si2", "centre's_charge": 1.25, "centre's_neighbours": [{"atoms": "Si2–H7", "group": "H, which leaves", "length_ang": 1.478, "bond_order": 0.89, "charge": -0.18}, {"atoms": "Si2–O1", "group": "OH", "length_ang": 1.656, "bond_order": 0.76, "charge": -0.91, "hydrogen_bonds_accepted": 0, "angle_from_the_leaving_atom": 104}, {"atoms": "Si2–Si3", "group": "SiH₃", "length_ang": 2.353, "bond_order": 0.93, "charge": 0.3, "angle_from_the_leaving_atom": 114}, {"atoms": "Si2–O4", "group": "O(Si)", "length_ang": 1.643, "bond_order": 0.72, "charge": -1.02, "hydrogen_bonds_accepted": 0, "angle_from_the_leaving_atom": 107}], "highest_filled_eV": -9.76, "lowest_empty_eV": 0.851}, "etchant_with_its_waters": {"molecules": "C₂H₄O₃ + 3 H₂O", "highest_filled_eV": -11.032}}, "mechanism": "oxidation in several steps", "lowest_path_found": [{"point": "the reactants' complex", "molecules": "Si₃H₈O₂ + C₂H₄O₃ + 3 H₂O", "free_energy_at_25_C_kJ_per_mol": {"ωB97M-V": 17.9, "PBE0-D3(BJ)": 15.7, "r²SCAN-D4": 15.2, "LC-ωPBE-D3(BJ)": 17.2, "ωB97M-V in C-PCM": 22.1}, "energy_without_thermal_terms_by_ωB97M-V_kJ_per_mol": -40.3, "centre": "Si2", "centre's_charge": 1.22, "centre's_neighbours": [{"atoms": "Si2–H6", "group": "H, which leaves", "length_ang": 1.486, "bond_order": 0.87, "charge": -0.2}, {"atoms": "Si2–O1", "group": "OH", "length_ang": 1.648, "bond_order": 0.76, "charge": -0.9, "hydrogen_bonds_accepted": 1, "angle_from_the_leaving_atom": 107}, {"atoms": "Si2–Si3", "group": "SiH₃", "length_ang": 2.349, "bond_order": 0.94, "charge": 0.32, "angle_from_the_leaving_atom": 112}, {"atoms": "Si2–O4", "group": "O(Si)", "length_ang": 1.646, "bond_order": 0.72, "charge": -1.01, "hydrogen_bonds_accepted": 0, "angle_from_the_leaving_atom": 107}]}, {"point": "saddle 1", "what": "Between the two ends of its descents, Si2–O7 forms, H29 moves from O7 to O13 and H30 moves from O13 to O14.", "unstable_mode_per_cm": "519i", "that_mode_mostly_changes": ["O13–H30", "O14–H30"], "free_energy_at_25_C_kJ_per_mol": {"ωB97M-V": 62.6, "PBE0-D3(BJ)": 57.7, "r²SCAN-D4": 47.9, "LC-ωPBE-D3(BJ)": 62.0, "ωB97M-V in C-PCM": 76.6}, "energy_without_thermal_terms_by_ωB97M-V_kJ_per_mol": 6.1, "centre": "Si2", "centre's_charge": 1.21, "centre's_neighbours": [{"atoms": "Si2–H6", "group": "H, which leaves", "length_ang": 1.489, "bond_order": 0.83, "charge": -0.21}, {"atoms": "Si2–O1", "group": "OH", "length_ang": 1.703, "bond_order": 0.66, "charge": -0.87, "hydrogen_bonds_accepted": 1, "angle_from_the_leaving_atom": 120}, {"atoms": "Si2–Si3", "group": "SiH₃", "length_ang": 2.352, "bond_order": 0.91, "charge": 0.29, "angle_from_the_leaving_atom": 122}, {"atoms": "Si2–O4", "group": "O(Si)", "length_ang": 1.734, "bond_order": 0.57, "charge": -1.04, "hydrogen_bonds_accepted": 0, "angle_from_the_leaving_atom": 94}, {"atoms": "Si2–O7", "group": "O(O)", "length_ang": 1.957, "bond_order": 0.39, "charge": -0.5, "hydrogen_bonds_accepted": 1, "angle_from_the_leaving_atom": 77}], "other_changing_bonds": [{"atoms": "O7–H29", "length_ang": 1.561, "bond_order": 0.17}, {"atoms": "O13–H29", "length_ang": 1.021, "bond_order": 0.67}, {"atoms": "O13–H30", "length_ang": 1.215, "bond_order": 0.41}, {"atoms": "O14–H30", "length_ang": 1.203, "bond_order": 0.42}]}, {"point": "intermediate 1", "what": "an adduct", "molecules": "Si₃C₂H₁₁O₅⁻ + H₃O⁺ + 2 H₂O", "free_energy_at_25_C_kJ_per_mol": {"ωB97M-V": 61.0, "PBE0-D3(BJ)": 59.5, "r²SCAN-D4": 44.9, "LC-ωPBE-D3(BJ)": 67.9, "ωB97M-V in C-PCM": 68.5}, "energy_without_thermal_terms_by_ωB97M-V_kJ_per_mol": -5.4, "centre": "Si2", "centre's_charge": 1.25, "centre's_neighbours": [{"atoms": "Si2–H6", "group": "H, which leaves", "length_ang": 1.489, "bond_order": 0.84, "charge": -0.23}, {"atoms": "Si2–O1", "group": "OH", "length_ang": 1.712, "bond_order": 0.64, "charge": -0.84, "hydrogen_bonds_accepted": 1, "angle_from_the_leaving_atom": 114}, {"atoms": "Si2–Si3", "group": "SiH₃", "length_ang": 2.368, "bond_order": 0.87, "charge": 0.29, "angle_from_the_leaving_atom": 124}, {"atoms": "Si2–O4", "group": "O(Si)", "length_ang": 1.754, "bond_order": 0.54, "charge": -1.05, "hydrogen_bonds_accepted": 0, "angle_from_the_leaving_atom": 96}, {"atoms": "Si2–O7", "group": "O(O)", "length_ang": 1.855, "bond_order": 0.45, "charge": -0.51, "hydrogen_bonds_accepted": 1, "angle_from_the_leaving_atom": 90}]}, {"point": "saddle 2", "what": "Between the two ends of its descents, H6–O7 forms, Si2–H6 breaks, O7–O8 breaks and H30 moves from O14 to O11.", "unstable_mode_per_cm": "485i", "that_mode_mostly_changes": ["H6–O7", "O7–O8"], "free_energy_at_25_C_kJ_per_mol": {"ωB97M-V": 96.3, "PBE0-D3(BJ)": 80.1, "r²SCAN-D4": 49.2, "LC-ωPBE-D3(BJ)": 110.6, "ωB97M-V in C-PCM": 101.0}, "energy_without_thermal_terms_by_ωB97M-V_kJ_per_mol": 33.7, "centre": "Si2", "centre's_charge": 1.29, "centre's_neighbours": [{"atoms": "Si2–H6", "group": "H, which leaves", "length_ang": 1.579, "bond_order": 0.59, "charge": -0.22}, {"atoms": "Si2–O1", "group": "OH", "length_ang": 1.709, "bond_order": 0.64, "charge": -0.86, "hydrogen_bonds_accepted": 1, "angle_from_the_leaving_atom": 90}, {"atoms": "Si2–Si3", "group": "SiH₃", "length_ang": 2.359, "bond_order": 0.88, "charge": 0.28, "angle_from_the_leaving_atom": 91}, {"atoms": "Si2–O4", "group": "O(Si)", "length_ang": 1.699, "bond_order": 0.6, "charge": -1.04, "hydrogen_bonds_accepted": 0, "angle_from_the_leaving_atom": 165}, {"atoms": "Si2–O7", "group": "O(O)", "length_ang": 1.734, "bond_order": 0.61, "charge": -0.51, "hydrogen_bonds_accepted": 1, "angle_from_the_leaving_atom": 67}], "other_changing_bonds": [{"atoms": "H6–O7", "length_ang": 1.836, "bond_order": 0.14}, {"atoms": "O7–O8", "length_ang": 1.609, "bond_order": 0.75}]}, {"point": "the products' complex", "molecules": "Si₃H₈O₃ + C₂H₄O₂ + 3 H₂O", "free_energy_at_25_C_kJ_per_mol": {"ωB97M-V": -439.0, "PBE0-D3(BJ)": -437.1, "r²SCAN-D4": -435.0, "LC-ωPBE-D3(BJ)": -442.1, "ωB97M-V in C-PCM": -430.8}, "energy_without_thermal_terms_by_ωB97M-V_kJ_per_mol": -505.0, "centre": "Si2", "centre's_charge": 1.53, "centre's_neighbours": [{"atoms": "Si2–H6", "group": "H(O), which leaves", "length_ang": 2.848, "bond_order": 0, "charge": 0.39}, {"atoms": "Si2–O1", "group": "OH", "length_ang": 1.648, "bond_order": 0.73, "charge": -0.91, "hydrogen_bonds_accepted": 0}, {"atoms": "Si2–Si3", "group": "SiH₃", "length_ang": 2.339, "bond_order": 0.91, "charge": 0.32}, {"atoms": "Si2–O4", "group": "O(Si)", "length_ang": 1.638, "bond_order": 0.71, "charge": -1.01, "hydrogen_bonds_accepted": 0}, {"atoms": "Si2–O7", "group": "OH", "length_ang": 1.639, "bond_order": 0.79, "charge": -0.92, "hydrogen_bonds_accepted": 0}]}], "barrier": {"at_25_C_kJ_per_mol": {"ωB97M-V": 96.3, "PBE0-D3(BJ)": 80.1, "r²SCAN-D4": 49.2, "LC-ωPBE-D3(BJ)": 110.6, "ωB97M-V in C-PCM": 101.0}, "range_over_the_methods_kJ_per_mol": 61.4, "that_range_as_percent_of_ωB97M-V's_barrier": 64, "by_ωB97M-V_it_runs": "from the separate reactants to saddle 2", "its_parts_by_ωB97M-V_kJ_per_mol": {"energy_in_a_vacuum": 24.0, "the_continuum": 9.7, "zero_point_energy": 3.5, "thermal_enthalpy": -3.4, "minus_T_times_entropy": 62.6}, "the_same_rise_by_the_structures'_B3LYP-D4_kJ_per_mol": 82.1}, "rates": [{"celsius": 25, "barrier_by_ωB97M-V_kJ_per_mol": 96.3, "log10_of_the_rate_per_second_with_1_mol_per_L_of_etchant": {"ωB97M-V": -4.1, "PBE0-D3(BJ)": -1.2, "r²SCAN-D4": 4.2, "LC-ωPBE-D3(BJ)": -6.6, "ωB97M-V in C-PCM": -4.9}, "log10_of_the_dilute_rate_constant_from_the_separate_reactants_by_ωB97M-V_L_per_mol_s": -4.1}, {"celsius": 80, "barrier_by_ωB97M-V_kJ_per_mol": 107.9, "log10_of_the_rate_per_second_with_1_mol_per_L_of_etchant": {"ωB97M-V": -3.1, "PBE0-D3(BJ)": -0.7, "r²SCAN-D4": 3.9, "LC-ωPBE-D3(BJ)": -5.2, "ωB97M-V in C-PCM": -3.8}}], "net_reaction": {"about": "That bond's reaction with the neutral reagent, between separate molecules in the continuum with no explicit water, each at 1 mol/L but for water, which is pure. The path's own products may differ from these, as by taking up water. Against eight measured equilibria, ωB97M-V's net reactions are 28 kJ/mol (109%) too favourable for the four in which HF replaces a borate's OH, and 6 (47%) off on average for the rest.", "smiles": "CC(=O)OO + O[SiH]([SiH3])O[SiH3] >> CC(=O)O + O[Si](O)([SiH3])O[SiH3]", "free_energy_at_25_C_kJ_per_mol": {"ωB97M-V": -453.1, "PBE0-D3(BJ)": -443.2, "r²SCAN-D4": -440.4, "LC-ωPBE-D3(BJ)": -453.7, "CCSD(T)": -461.8, "ωB97M-V in C-PCM": -449.3}, "energy_without_thermal_terms_by_ωB97M-V_kJ_per_mol": -460.3}, "other_saddles_or_held_points": {"about": "These are the structures' own B3LYP-D4 energies, with no thermal terms, above the reactants' complex. None is on the paths above.", "list": [{"between": ["intermediate 1", "a side reaction's product"], "is_a_saddle": true, "energy_kJ_per_mol": 52.8, "changing_bonds_ang": ["O–H 1.54", "O–H 1.03", "O–H 1.25", "O–H 1.18"]}, {"between": ["the products' complex", "an adduct"], "is_a_saddle": true, "energy_kJ_per_mol": 66.4, "changing_bonds_ang": ["O–H 1.03", "Si–H 1.58", "H–O 1.79", "O–O 1.66", "O–H 1.55"]}, {"between": ["the reactants' complex", "the products' complex"], "is_a_saddle": true, "energy_kJ_per_mol": 83.0, "changing_bonds_ang": ["Si–H 1.58", "Si–O 2.88", "H–O 1.44", "O–O 1.75"]}]}, "starts_in_the_search": 6996, "series": ["Si(SiH₃)(OH)R–H, in which what changes is the group R on the centre", "Si(OSiH₃)(SiH₃)(OH)–H with each etchant"], "structures_ang": {"the separate cluster": ["O -1.213 -0.169 -2.061", "Si 0.010 -0.649 -1.052", "Si -0.849 -1.647 0.899", "O 0.959 0.625 -0.632", "Si 1.264 1.883 0.386", "H -1.956 0.335 -1.693", "H 0.828 -1.554 -1.887", "H -1.585 -2.894 0.562", "H -1.786 -0.712 1.577", "H 0.251 -1.982 1.843", "H 0.711 3.131 -0.191", "H 2.731 2.011 0.545", "H 0.635 1.622 1.704"], "the reactants' complex": ["O 0.897 -1.595 1.167", "Si 0.001 -2.104 -0.120", "Si -2.302 -2.041 0.336", "O 0.336 -1.138 -1.410", "Si 1.246 -1.022 -2.781", "H 0.464 -3.472 -0.472", "O 1.372 2.507 -0.076", "O 0.558 2.133 -1.189", "C -0.704 1.803 -0.835", "C -1.548 1.549 -2.045", "O -1.084 1.749 0.316", "O 0.072 2.036 2.816", "O 2.724 0.355 0.536", "O -0.153 -0.614 3.362", "H 0.453 -1.238 1.997", "H -3.061 -2.424 -0.884", "H -2.628 -3.012 1.416", "H -2.741 -0.690 0.768", "H 0.371 -0.586 -3.893", "H 2.330 -0.035 -2.584", "H 1.833 -2.348 -3.097", "H 1.881 1.654 0.137", "H -2.088 0.602 -1.907", "H -2.289 2.361 -2.113", "H -0.955 1.520 -2.966", "H -0.177 2.032 1.865", "H 1.005 2.298 2.830", "H 3.274 0.527 1.316", "H 2.108 -0.369 0.803", "H -0.101 0.368 3.223", "H -1.095 -0.807 3.486"], "saddle 1": ["O -0.144 -1.253 -0.344", "Si -0.377 0.322 -0.948", "Si 1.354 1.242 -2.247", "O -1.288 -0.235 -2.314", "Si -1.394 -1.576 -3.240", "H -1.491 1.162 -0.428", "O 0.373 1.063 0.701", "O 1.683 0.542 1.008", "C 2.542 1.483 1.447", "C 3.899 0.888 1.686", "O 2.241 2.649 1.603", "O -2.409 -2.426 0.584", "O -1.057 0.558 2.789", "O -3.138 -0.390 2.008", "H 0.454 -1.326 0.415", "H 0.808 2.372 -3.056", "H 1.862 0.238 -3.226", "H 2.535 1.776 -1.514", "H -2.060 -1.219 -4.519", "H -0.057 -2.149 -3.552", "H -2.202 -2.635 -2.577", "H -1.573 -2.077 0.181", "H 4.561 1.225 0.873", "H 4.296 1.274 2.635", "H 3.873 -0.209 1.698", "H -2.986 -2.635 -0.167", "H -3.593 0.248 1.432", "H -1.216 1.386 3.272", "H -0.476 0.790 1.981", "H -2.112 0.106 2.393", "H -2.909 -1.196 1.425"], "intermediate 1": ["O -0.592 -1.237 -1.128", "Si 0.808 -0.255 -1.220", "Si 0.707 1.940 -2.101", "O 1.221 -0.868 -2.811", "Si 2.553 -1.459 -3.541", "H 1.995 -0.832 -0.531", "O 0.301 0.593 0.350", "O 0.163 -0.354 1.460", "C 0.351 0.181 2.671", "C 0.848 1.583 2.781", "O 0.081 -0.553 3.617", "O -2.271 1.473 0.716", "O -2.599 -1.063 0.421", "O -2.028 -2.202 2.670", "H -1.786 -1.199 -0.203", "H 2.044 2.299 -2.657", "H 0.308 3.049 -1.189", "H -0.247 1.960 -3.248", "H 3.580 -0.402 -3.748", "H 2.175 -2.008 -4.868", "H 3.180 -2.547 -2.740", "H -0.689 -1.835 -1.884", "H 0.091 2.270 2.373", "H 1.760 1.711 2.180", "H 1.038 1.816 3.834", "H -1.311 1.370 0.506", "H -2.640 2.007 -0.004", "H -2.608 -0.053 0.576", "H -1.286 -1.712 3.090", "H -2.759 -2.164 3.307", "H -2.387 -1.510 1.319"], "saddle 2": ["O 1.587 -0.036 -1.811", "Si 1.470 0.331 -0.145", "Si 3.389 1.223 0.897", "O 1.571 -1.284 0.374", "Si 1.732 -2.188 1.726", "H 0.972 1.784 -0.512", "O -0.137 0.653 0.417", "O -0.889 -0.441 1.325", "C -1.739 -1.179 0.650", "C -2.488 -2.142 1.533", "O -1.931 -1.117 -0.565", "O -2.020 2.634 -0.085", "O -1.757 2.371 -2.750", "O -0.874 0.013 -2.644", "H -1.373 1.935 0.161", "H 4.132 2.095 -0.059", "H 4.358 0.227 1.441", "H 2.977 2.097 2.034", "H 0.597 -3.134 1.851", "H 1.788 -1.335 2.942", "H 2.991 -2.973 1.647", "H 1.948 -0.916 -2.005", "H -2.158 -2.089 2.577", "H -2.338 -3.158 1.139", "H -3.560 -1.902 1.465", "H -1.891 2.567 -1.781", "H -2.879 2.303 0.219", "H -1.094 3.009 -3.059", "H -1.208 1.003 -2.726", "H -1.298 -0.378 -1.809", "H 0.123 0.026 -2.447"], "the products' complex": ["O 2.174 0.092 -0.347", "Si 1.077 0.007 -1.573", "Si 1.992 0.706 -3.609", "O -0.186 0.957 -1.143", "Si -1.740 1.472 -1.283", "H 2.093 -1.252 0.770", "O 0.608 -1.554 -1.749", "O -1.238 -2.390 0.109", "C -1.515 -1.760 1.127", "C -2.911 -1.379 1.519", "O -0.591 -1.346 1.979", "O 1.937 2.153 1.283", "O 1.866 -1.932 1.451", "O -0.386 1.462 2.545", "H 2.141 0.891 0.263", "H 2.488 2.103 -3.485", "H 0.966 0.666 -4.685", "H 3.129 -0.164 -4.007", "H -2.640 0.317 -1.518", "H -1.851 2.427 -2.412", "H -2.119 2.147 -0.019", "H 0.029 -1.945 -1.053", "H -3.631 -1.732 0.772", "H -2.971 -0.283 1.613", "H -3.145 -1.805 2.506", "H 2.631 2.220 1.956", "H 1.107 1.935 1.781", "H 1.985 -2.788 1.009", "H 0.356 -1.636 1.717", "H -1.132 1.900 2.106", "H -0.523 0.509 2.376"]}, "run_times": ["search by a learned potential (OrbMol-v2) plus a model of solvation (31 atoms): 882 s on 32 vCPUs (AMD EPYC).", "convergence of saddles, with the descents to their ends, by B3LYP-D4 in C-PCM water, in PySCF, 5 runs (31 atoms): 1,089 to 1,374 s each on 16 vCPUs (AMD EPYC, Intel Xeon).", "relaxation of the lowest candidates by B3LYP-D4 in C-PCM water, in PySCF, 3 runs (31 atoms): 614 to 794 s each on 16 vCPUs (AMD EPYC).", "vibrations by B3LYP-D4 in C-PCM water, in PySCF, 5 runs (31 atoms): 634 to 915 s each on 32 vCPUs (AMD EPYC, Intel Xeon).", "search by a learned potential (OrbMol-v2) plus a model of solvation, 3 runs (13 to 18 atoms): 121 to 634 s each on 16 vCPUs (AMD EPYC).", "relaxation of the lowest candidates by B3LYP-D4 in C-PCM water, in PySCF, 5 runs (8 to 18 atoms): 30 to 246 s each on 4 vCPUs (AMD EPYC).", "vibrations by B3LYP-D4 in C-PCM water, in PySCF, 3 runs (8 to 13 atoms): 50 to 256 s each on 4 vCPUs (AMD EPYC).", "vibrations by B3LYP-D4 in C-PCM water, in PySCF, 2 runs (14 to 18 atoms): 86 to 214 s each on 16 vCPUs (AMD EPYC).", "search by a learned potential (OrbMol-v2) plus a model of solvation, 2 runs (8 to 9 atoms): 22 to 279 s each on 4 vCPUs (AMD EPYC).", "def2-TZVPD single points in PySCF, in four functionals in SMD water, and in ωB97M-V also in C-PCM and a vacuum, 5 runs (31 atoms): 836 to 1,043 s each on 8 vCPUs (Intel Xeon).", "def2-TZVPD single points in PySCF, in four functionals in SMD water, and in ωB97M-V also in C-PCM and a vacuum, 5 runs (8 to 18 atoms): 44 to 325 s each on 4 vCPUs (AMD EPYC)."]}